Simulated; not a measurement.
{"formula": "Y3ZnGa2", "space_group": "P-3m1", "property": "relaxed structure and formation energy", "method": {"name": "r²SCAN", "program": "dft", "known_error": "On alloys and other crystals with few anions or none in our tests, it missed measured formation enthalpies by 0.05 eV per atom and volumes by 1.5% on average. Its competing phases and elements may have used any of our builds. Put on one zero, their energies agreed within 0.13 meV per atom in nine of ten, but about one magnetic run in fifty ended in another state."}, "notes": ["A learned potential took the relaxation's first steps, and DFT finished it. No distortion of lower symmetry was looked for, except any that an order of spins or orbitals brings, so the crystal may be unstable against one.", "The hull is built from a list of measured and predicted phases of these elements, in the same method. Most of those were relaxed by a learned potential and then loosely by DFT, which in a few left the potential's cell as it was.", "In our tests the cohesive energies of 22 transition metals missed by 0.4 eV per atom on average, and a compound carries its elements' errors in proportion.", "The states at the Fermi level are averaged over about 0.1 eV.", "A label such as Y1 counts that element's sites, in the structure's order.", "The formation energy is relative to hcp Y (ferromagnetic in r²SCAN, unlike the real metal; the moments lower that metal by about 40 meV per Y atom), hcp Zn and α-Ga.", "Our list of phases has no other structure of this formula, so none was compared."], "values": {"formation_energy_eV_per_atom": -0.585, "energy_above_hull_meV_per_atom": 56, "cohesive_energy_eV_per_atom": 3.84, "band_gap_eV": 0.0, "states_at_fermi_level_per_eV_per_atom": 0.52, "unenhanced_sommerfeld_coefficient_mJ_per_K2_per_mol_of_atoms": 1.24, "density_g_per_cm3": 5.77, "volume_Å3_per_atom": 22.61, "magnetic_order": "none", "dimensions_of_bonding": 3, "is_polar": false, "nearest_neighbours_Å": {"Y–Ga": 3.03, "Y–Zn": 3.08}, "neighbours": {"Y1": "5 Ga (3 at 3.06 and 2 at 3.09 Å), 3 Zn at 3.08 Å and 6 Y at 3.57 Å", "Y2": "4 Ga (1 at 3.03 and 3 at 3.08 Å), 4 Zn at 3.09 Å and 6 Y (3 at 3.55 and 3 at 3.57 Å)", "Y3": "7 Ga (3 at 3.08, 3 at 3.11 and 1 at 3.15 Å), 1 Zn at 3.08 Å and 6 Y (3 at 3.55 and 3 at 3.57 Å)", "Zn": "8 Y (4 at 3.08 and 4 at 3.09 Å)", "Ga1, Ga2 and Ga3": "8 Y at 3.03 to 3.15 Å"}, "shortest_distances_of_other_pairs_Å": {"Zn–Ga": 3.51, "Ga–Ga": 3.61}, "lowest_mixture_of_other_formulas": [{"formula": "Y3Ga2", "space_group": "I4/mcm", "share_of_atoms": 0.417, "formation_energy_eV_per_atom": -0.653, "structure_is_from": "the Materials Project"}, {"formula": "YGa", "space_group": "Cmcm", "share_of_atoms": 0.333, "formation_energy_eV_per_atom": -0.764, "structure_is_from": "the Materials Project"}, {"formula": "YZn2", "space_group": "Imma", "share_of_atoms": 0.25, "formation_energy_eV_per_atom": -0.453, "structure_is_by_analogy": true}], "energy_above_that_mixture_meV_per_atom": 56}, "structure": {"cell": {"a": 5.037, "c": 12.349}, "sites": [["Y", "2c", 0, 0, 0.25], ["Y", "2d", "1/3", "2/3", 0.0822], ["Y", "2d", "1/3", "2/3", 0.5824], ["Zn", "2d", "1/3", "2/3", 0.8322], ["Ga", "1a", 0, 0, 0], ["Ga", "1b", 0, 0, 0.5], ["Ga", "2d", "1/3", "2/3", 0.3274]], "relaxed_in": "r²SCAN", "before_relaxation": {"source": "a calculated one from the Alexandria database", "space_group": "P-3m1", "cell": {"a": 5.065, "c": 12.366}, "sites": [["Y", "2c", 0, 0, 0.2503], ["Y", "2d", "1/3", "2/3", 0.0823], ["Y", "2d", "1/3", "2/3", 0.5825], ["Zn", "2d", "1/3", "2/3", 0.8321], ["Ga", "1a", 0, 0, 0], ["Ga", "1b", 0, 0, 0.5], ["Ga", "2d", "1/3", "2/3", 0.3276]]}}, "notes_on_the_results": {"notes": ["The relaxed crystal is itself among the listed phases, one from Alexandria.", "No lower state came from starting with parallel or opposed spins."]}, "run_times": {"relaxation_and_ground_state": ["The learned potential PET-MAD, first guess at the structure, which DFT may not use (12 atoms): 11 s on 4 vCPUs (AMD EPYC).", "r²SCAN single point, 3 runs (12 atoms): from 11 s (50 k-points, spin-polarised) to 48 s (400 k-points) on 4 vCPUs, summing to 71 s.", "r²SCAN single point, 8 runs (12 atoms, 243 k-points, spin-polarised, light settings): 6 to 15 s each on 16 vCPUs, summing to 79 s.", "r²SCAN relaxation (12 atoms, 144 k-points, 5 steps): 8 s on 16 vCPUs (AMD EPYC).", "r²SCAN single point with band energies (12 atoms, 243 k-points, bands at 110 k-points): 16 s on 16 vCPUs (Intel Xeon).", "Together these used 33 vCPU-minutes."]}}